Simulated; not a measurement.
{"formula": "TlAlOS", "space_group": "Pca2_1", "property": "refractive index and optical absorption", "method": {"name": "r²SCAN+rVV10 by independent particles, moved to HSE06's gap, without excitons, local fields, phonons or spin–orbit coupling", "program": "dft", "known_error": "In our tests on 54 crystals with direct gaps over 1.2 eV, it missed the refractive index measured below the gap by 3% on average, while Abbe numbers were about a quarter too high, and absorption near the edge was often only half the measured."}, "notes": ["Local fields would lower the index and the absorption most for light polarised perpendicular to its layers. In our tests on four layered semiconductors, that index less the one within the layers was 0.2 to 0.6 too high, so a large birefringence may be half the real one, and a small one many times too small or of the wrong sign. If p, d or f levels of Tl form a band edge, spin–orbit coupling mixes them, which can brighten a weak or forbidden transition, though not one that parity forbids, and can shrink the spread between polarisations.", "The onsets share the error of HSE06's gap. In our tests on 56 compounds of Tl, Pb or Bi, HSE06 without spin–orbit coupling missed the measured gap by 0.5 eV on average, and was usually too wide.", "Coordinates of k are in the reciprocal axes of the conventional cell.", "The remaining notes are on the crystal's structure and ground state.", "The gap in r²SCAN+rVV10 is typically 20 to 30% too narrow, by our tests.", "With spin–orbit coupling a gap in r²SCAN+rVV10 is usually too narrow, so it needn't be nearer the real one than the gap without."], "caution": "Some of these results are doubtful; see the notes after them.", "values": {"refractive_index_at_long_wavelengths": 2.48, "electronic_permittivity": 6.13, "refractive_index_at_589_nm": 2.7, "refractive_index_at_589_nm_by_polarisation": {"along a": 2.68, "along b": 2.64, "along c": 2.78}, "birefringence_at_long_wavelengths": 0.109, "birefringence_at_589_nm": 0.142, "abbe_number": null, "onset_of_direct_absorption_at_1_per_μm_eV": 3.0, "onset_above_band_gap_eV": 1.0, "onset_of_direct_absorption_at_10_per_μm_eV": 3.46, "direct_absorption_at_589_nm_per_μm": 0, "efficiency_of_an_ideal_solar_cell_0.5_μm_thick_by_direct_absorption_percent": 5.9}, "structure": {"cell": {"a": 5.515, "b": 11.347, "c": 5.084}, "sites": [["Tl", "4a", 0.0059, 0.1242, 0], ["Al", "4a", 0.0899, 0.4313, 0.4292], ["O", "4a", 0.1308, 0.4751, 0.09], ["S", "4a", 0.0008, 0.2479, 0.4949]], "relaxed_in": "r²SCAN+rVV10", "starting_structure": "a calculated one from the Open Quantum Materials Database"}, "ground_state": {"method": "r²SCAN+rVV10", "program": "dft", "energy_above_hull_meV_per_atom": 66, "magnetic_order": "none"}, "notes_on_the_results": {"notes": ["Every transition is moved up by 0.34 eV, which makes the least direct gap 2.12 eV, as in HSE06. The band gap in HSE06 is 2.00 eV, and without phonons nothing is absorbed between the two.", "The transition across r²SCAN+rVV10's least direct gap, at a point near k = (0.27, 0.48, 0), is weak: its Kane energy 2|p|²/m is 0.05 eV, as a mean over polarisations (0.14 along a, 0.00 along b and 0.00 along c). The first transition at that point whose mean Kane energy is 1 eV or more lies 1.30 eV higher.", "Direct absorption that is under 1 per μm, but can still matter in a thick piece, begins at the least direct gap of 2.12 eV.", "Some polarisation reaches 1 per μm at 2.98 eV, and at 3.35 eV all of them do, a spread of 0.37 eV. By axis, it is first reached at 3.00 eV along a, 2.98 eV along b and 3.35 eV along c.", "Up to 9 eV, the mean ε₂, smoothed by 0.1 eV, has peaks of 15 at 4.1 eV and 7.4 at 6.7 eV.", "The mean index rises by 0.2063 from 656 to 486 nm, for an Abbe number of 8.2, which doesn't count, since the crystal absorbs at or near those wavelengths.", "Sunlight (AM1.5G) offers 14.7 mA/cm² above the band gap of 2.00 eV, of which a film 500 nm thick on a mirror, with no reflection at its front, absorbs 3.9 by direct transitions. With only the radiative loss of a perfect absorber with that gap, a film's efficiency would be 5.9%.", "Spin–orbit coupling, which is left out, narrows the least direct gap by 0.18 eV, and may move the onsets by as much. The absorption at 589 nm could then be much stronger.", "The remaining notes are on the crystal's structure and ground state.", "The crystal's relaxation began in space group P2_1 with 16 atoms in the primitive cell, and ended within 0.03 Å of the higher symmetry of space group Pca2_1."]}, "run_times": {"this_property": ["HSE06 single point with band energies (16 atoms, 32 k-points, bands at 9 k-points): 75 s on 16 vCPUs (Intel Xeon).", "r²SCAN+rVV10 single point with independent-particle optics (16 atoms, 60 k-points, 30-point k-mesh for the optics, 118 bands, k·p interpolation between the k-points): 2.1 min on 4 vCPUs (Intel Xeon).", "r²SCAN+rVV10 single point with independent-particle optics (16 atoms, 60 k-points, 1 k-point for the optics, 26 empty bands): 1.7 min on 4 vCPUs (Intel Xeon).", "Together these used 35 vCPU-minutes."]}}